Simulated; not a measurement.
{"material": "PdCoO₂ on α-Ga₂O₃(0001)", "family": "contacts to zinc oxide and gallium oxide", "design": {"semiconductor": "alpha-Ga2O3", "face": "(0001)", "contact": "PdCoO2"}, "name": "PdCoO₂ on α-Ga₂O₃(0001)", "semiconductor": "alpha-Ga2O3", "semiconductor_face": "(0001)", "contact": "PdCoO2", "contact_structure": "delafossite", "contact_space_group": "R-3m", "spin": "none, so any magnetic order is left out", "terminating_element": null, "segregated_element": null, "method": "Periodic cells of alternating semiconductor and contact, each with two interfaces and its own orientation of the contact, which takes the strain. The learned potential PET-MAD chose each cell's endings and arrangement. Our DFT code then relaxed all but the semiconductor's middle in r²SCAN (PAW, 480 eV). A barrier joins r²SCAN's Fermi level to the bulk's HSE06 band edges through the electrostatic potential in that middle, with spin–orbit coupling in the valence edge. It and the interface energy are means of the cell's two interfaces. The interface energy is against the bulk semiconductor and the strained contact, whose strain energy is the learned potential's, at the chemical potentials given, which are in the middle of any range that is left free, and against the pure element for any added atoms. That with no reservoir has each cell at the potentials that favour it least, of those that the two crystals allow. A relaxation has settled once its forces are under 0.12 eV/Å and the next step promises under 0.03 eV, or once they are under 0.35 eV/Å and two steps have gained under 0.03 eV.", "check_against_measurements": {"summary": "This method failed its comparison with measurements on such contacts. Against published electron barriers of 28 contacts on ZnO and β-Ga₂O₃, it was 0.57 eV off (root mean square), and 0.28 eV too low on average. The difference between two contacts was 0.75 eV off, which is worse than the 0.25 eV of predicting none, as it makes barriers vary with the metal far more than measured ones do. Compounds and interface energies are unchecked. That comparison came before the search was made to favour stoichiometric faces, and a rerun of most of its cases was still worse than predicting none. The calculated gaps of ZnO and β-Ga₂O₃ are only 2.50 and 4.19 eV, against a measured 3.35 (as quoted in Allen's thesis, University of Canterbury, 2008) and 4.88 (as quoted by Mock et al., Physical Review B 96, 245205, 2017), so hole barriers are probably too low. So these values are this method's, and aren't known to be a real contact's.", "properties": {}}, "notes": ["with one cell, the barrier is that of the arrangement found, and another search could give a different one", "every interface is clean and at 0 K; the search lets the outer 3 to 4 Å of each crystal mix, which for a reactive metal can take up most or all of the contact, as that may be only 11 Å thick", "the search is short and can miss the lowest arrangement, and the barriers have no image lowering or band bending", "the k-mesh is shifted to leave out the zone's centre, so states at a band's very edge aren't sampled; a negative barrier means that the Fermi level lies in the band, and its size is rough", "VASP supplied the band edges' small steps from the k-mesh to the true extrema, and the spin–orbit shift"], "caution": "Some of these results are doubtful; see the notes after them.", "electron_barrier_eV": 3.11, "hole_barrier_eV": 1.51, "hse06_band_gap_eV": 4.62, "interface_energy_J_per_m2": 0.08, "interface_energy_with_no_reservoir_J_per_m2": 2.22, "values_are": "means over the cells", "cells_without_a_result": 0, "barrier_standard_error_eV": 1.39, "barrier_standard_error_is": "from the difference between a cell's two interfaces", "chemical_potentials_against_the_elements_eV": {"Ga": -4.09, "O": -0.72, "Pd": -1.44, "Co": -1.44}, "cells": [{"contact_face": "(0001)", "contact_strains_percent": [1.8, 1.8], "area_angstrom2": 43.0, "formula": "Co19Ga36O90Pd12", "electron_barrier_eV": 3.11, "hole_barrier_eV": 1.51, "interface_energy_J_per_m2": 0.08, "rough_electron_barriers_at_the_semiconductors_upper_and_lower_faces_from_the_field_in_its_middle_eV": [1.72, 4.5], "k_mesh": [6, 4, 1], "largest_force_eV_per_angstrom": 0.108, "relaxation_settled": true, "thickest_mixed_layer_angstrom": 0.0, "contact_atoms": 67, "contact_atoms_over_3.6_angstrom_from_the_semiconductors": 41, "structure_from_the_learned_potential": {"lattice_angstrom": [[4.984, 0.0, 0.0], [0.0, 8.633, 0.0], [-1.637, 0.009, 36.402]], "species": ["O", "O", "O", "O", "O", "O", "Co", "Co", "Co", "Co", "Co", "Co", "O", "O", "O", "O", "O", "O", "Ga", "Ga", "O", "O", "O", "O", "O", "O", "Ga", "Ga", "Ga", "Ga", "O", "O", "O", "O", "O", "O", "Ga", "Ga", "Ga", "Ga", "O", "O", "O", "O", "O", "O", "Ga", "Ga", "Ga", "Ga", "O", "O", "O", "O", "O", "O", "Ga", "Ga", "Ga", "Ga", "O", "O", "O", "O", "O", "O", "Ga", "Ga", "Ga", "Ga", "O", "O", "O", "O", "O", "O", "Ga", "Ga", "Ga", "Ga", "O", "O", "O", "O", "O", "O", "Ga", "Ga", "Ga", "Ga", "O", "O", "O", "O", "O", "O", "Ga", "Ga", "Ga", "Ga", "O", "O", "O", "O", "O", "O", "Ga", "Ga", "Co", "O", "O", "O", "O", "O", "O", "Co", "Co", "Co", "Co", "Co", "Co", "O", "O", "O", "O", "O", "O", "Pd", "Pd", "Pd", "Pd", "Pd", "Pd", "O", "O", "O", "O", "O", "O", "Co", "Co", "Co", "Co", "Co", "Co", "O", "O", "O", "O", "O", "O", "Pd", "Pd", "Pd", "Pd", "Pd", "Pd"], "cartesian_positions_angstrom": [[3.32, -0.002, -13.301], [3.318, 5.759, -13.302], [0.826, 1.441, -13.304], [0.831, 7.197, -13.3], [0.828, 4.315, -13.305], [3.324, 2.88, -13.306], [1.646, 0.022, -12.355], [1.683, 2.879, -12.36], [4.174, 7.195, -12.356], [4.138, 4.338, -12.357], [4.139, 1.42, -12.357], [1.646, 5.736, -12.356], [2.489, 1.441, -11.508], [-0.003, 5.755, -11.507], [-0.003, 0.002, -11.492], [2.489, 4.316, -11.493], [-0.002, 2.878, -11.412], [2.49, 7.195, -11.409], [2.494, 7.194, -9.443], [4.987, 2.877, -9.445], [1.734, 2.815, -8.919], [4.227, 7.132, -8.919], [4.067, 1.406, -8.921], [1.575, 5.723, -8.921], [1.681, 0.092, -8.919], [4.173, 4.409, -8.919], [2.495, 4.315, -8.086], [4.987, -0.001, -8.086], [2.494, 1.438, -7.747], [4.986, 5.754, -7.747], [3.278, 5.629, -6.691], [3.242, 2.979, -6.692], [0.75, 7.295, -6.692], [0.964, 4.338, -6.69], [3.457, 0.022, -6.69], [0.786, 1.313, -6.691], [0.002, 2.877, -5.91], [2.494, 7.194, -5.91], [4.986, 0.0, -5.313], [2.493, 4.317, -5.313], [1.73, 8.498, -4.443], [4.237, 1.565, -4.444], [1.512, 2.887, -4.444], [4.222, 4.182, -4.443], [1.745, 5.881, -4.444], [4.004, 7.204, -4.444], [2.492, 1.439, -3.657], [0.0, 5.755, -3.657], [0.0, 2.878, -3.064], [2.492, 7.194, -3.064], [0.757, 4.445, -2.24], [3.249, 2.75, -2.24], [0.979, 1.439, -2.24], [3.249, 0.128, -2.24], [0.757, 7.066, -2.24], [3.471, 5.755, -2.24], [2.492, 4.316, -1.417], [0.0, 0.0, -1.417], [2.492, 1.439, -0.823], [0.0, 5.755, -0.823], [4.228, 1.311, 0.0], [1.736, 3.006, 0.0], [4.005, 4.316, 0.0], [1.736, 5.627, 0.0], [4.228, 7.322, 0.0], [1.513, 8.633, 0.0], [0.0, 2.878, 0.823], [2.492, 7.194, 0.823], [2.492, 4.316, 1.417], [4.984, 8.633, 1.417], [3.249, 5.884, 2.24], [0.757, 4.188, 2.24], [3.471, 2.878, 2.24], [0.757, 1.567, 2.24], [3.249, 8.505, 2.24], [0.979, 7.194, 2.24], [0.0, 5.755, 3.064], [2.492, 1.439, 3.064], [0.0, 2.878, 3.657], [2.492, 7.194, 3.657], [1.728, 2.74, 4.484], [4.226, 4.452, 4.474], [1.516, 5.755, 4.49], [4.236, 7.07, 4.493], [1.739, 0.122, 4.504], [4.003, 1.44, 4.483], [2.489, 4.298, 5.291], [4.985, 8.651, 5.312], [0.004, 5.727, 5.889], [2.49, 1.466, 5.928], [3.297, 3.013, 6.692], [3.242, 5.66, 6.7], [3.472, 8.621, 6.718], [0.983, 4.324, 6.739], [0.77, 1.289, 6.773], [0.725, 7.31, 6.774], [2.481, 7.211, 7.447], [4.987, 2.847, 7.77], [2.51, 4.326, 8.06], [-0.0, 8.613, 8.177], [4.163, 4.218, 8.9], [1.575, 2.955, 8.913], [4.202, 1.467, 8.948], [1.749, 5.942, 8.995], [1.803, 8.535, 9.02], [4.056, 7.12, 9.06], [2.522, 1.628, 9.708], [0.052, 5.546, 9.732], [2.527, 7.221, 10.134], [3.352, 5.878, 11.334], [3.266, 2.798, 11.314], [0.781, 4.469, 11.32], [3.269, 8.574, 11.357], [0.951, 1.426, 11.359], [0.958, 7.176, 11.371], [4.189, 1.453, 12.275], [4.141, 4.318, 12.287], [1.669, 2.883, 12.297], [4.193, 7.222, 12.369], [1.68, 5.759, 12.376], [1.688, 0.026, 12.382], [-0.015, 2.897, 13.199], [2.524, 1.479, 13.249], [2.497, 4.305, 13.243], [0.008, 5.748, 13.264], [0.026, 0.036, 13.27], [2.552, 7.196, 13.302], [2.508, 4.318, 15.24], [0.002, 2.889, 15.219], [2.536, 7.2, 15.278], [0.019, 5.757, 15.258], [2.516, 1.462, 15.246], [0.025, 8.652, 15.258], [2.514, 4.329, 17.243], [0.023, 2.888, 17.229], [2.513, 7.204, 17.264], [0.023, 5.768, 17.251], [2.515, 1.446, 17.242], [0.023, 8.64, 17.255], [3.346, 2.887, 18.177], [0.852, 1.449, 18.18], [3.344, 5.763, 18.189], [0.853, 4.324, 18.179], [3.344, 8.644, 18.19], [0.851, 7.204, 18.193], [4.178, 1.452, 19.118], [1.682, 8.647, 19.124], [4.178, 4.322, 19.117], [1.686, 2.887, 19.114], [4.174, 7.203, 19.127], [1.682, 5.76, 19.124], [1.685, 5.759, 21.125], [4.179, 4.326, 21.121], [1.685, 8.646, 21.125], [4.171, 7.203, 21.127], [1.682, 2.887, 21.119], [4.179, 1.446, 21.121]]}, "structure_relaxed_in_r2scan": {"lattice_angstrom": [[4.984, 0.0, 0.0], [0.0, 8.633, 0.0], [-1.635, 0.01, 36.417]], "species": ["O", "O", "O", "O", "O", "O", "Co", "Co", "Co", "Co", "Co", "Co", "O", "O", "O", "O", "O", "O", "Ga", "Ga", "O", "O", "O", "O", "O", "O", "Ga", "Ga", "Ga", "Ga", "O", "O", "O", "O", "O", "O", "Ga", "Ga", "Ga", "Ga", "O", "O", "O", "O", "O", "O", "Ga", "Ga", "Ga", "Ga", "O", "O", "O", "O", "O", "O", "Ga", "Ga", "Ga", "Ga", "O", "O", "O", "O", "O", "O", "Ga", "Ga", "Ga", "Ga", "O", "O", "O", "O", "O", "O", "Ga", "Ga", "Ga", "Ga", "O", "O", "O", "O", "O", "O", "Ga", "Ga", "Ga", "Ga", "O", "O", "O", "O", "O", "O", "Ga", "Ga", "Ga", "Ga", "O", "O", "O", "O", "O", "O", "Ga", "Ga", "Co", "O", "O", "O", "O", "O", "O", "Co", "Co", "Co", "Co", "Co", "Co", "O", "O", "O", "O", "O", "O", "Pd", "Pd", "Pd", "Pd", "Pd", "Pd", "O", "O", "O", "O", "O", "O", "Co", "Co", "Co", "Co", "Co", "Co", "O", "O", "O", "O", "O", "O", "Pd", "Pd", "Pd", "Pd", "Pd", "Pd"], "cartesian_positions_angstrom": [[3.32, -0.005, -13.304], [3.318, 5.76, -13.305], [0.826, 1.443, -13.307], [0.835, 7.196, -13.303], [0.828, 4.313, -13.307], [3.327, 2.879, -13.308], [1.647, 0.024, -12.356], [1.687, 2.878, -12.359], [4.179, 7.195, -12.356], [4.14, 4.34, -12.358], [4.14, 1.416, -12.357], [1.647, 5.732, -12.356], [2.49, 1.441, -11.491], [-0.002, 5.755, -11.49], [-0.002, 0.001, -11.478], [2.491, 4.316, -11.48], [-0.001, 2.878, -11.404], [2.49, 7.195, -11.401], [2.494, 7.194, -9.449], [4.986, 2.878, -9.451], [1.736, 2.818, -8.925], [4.228, 7.134, -8.924], [4.068, 1.406, -8.924], [1.576, 5.722, -8.923], [1.679, 0.093, -8.924], [4.171, 4.409, -8.925], [2.494, 4.316, -8.081], [4.986, -0.001, -8.081], [2.494, 1.439, -7.737], [4.986, 5.755, -7.736], [3.28, 5.635, -6.702], [3.241, 2.976, -6.701], [0.749, 7.293, -6.701], [0.958, 4.338, -6.701], [3.451, 0.022, -6.701], [0.788, 1.319, -6.701], [0.0, 2.878, -5.902], [2.492, 7.194, -5.902], [4.984, 0.0, -5.306], [2.492, 4.317, -5.306], [1.73, 8.501, -4.461], [4.234, 1.564, -4.46], [1.514, 2.885, -4.46], [4.222, 4.185, -4.461], [1.742, 5.88, -4.46], [4.006, 7.201, -4.46], [2.492, 1.439, -3.657], [0.0, 5.755, -3.657], [0.0, 2.878, -3.064], [2.492, 7.194, -3.064], [0.757, 4.445, -2.24], [3.249, 2.75, -2.24], [0.979, 1.439, -2.24], [3.249, 0.128, -2.24], [0.757, 7.066, -2.24], [3.471, 5.755, -2.24], [2.492, 4.316, -1.417], [0.0, 0.0, -1.417], [2.492, 1.439, -0.823], [0.0, 5.755, -0.823], [4.228, 1.311, 0.0], [1.736, 3.006, 0.0], [4.005, 4.316, 0.0], [1.736, 5.627, 0.0], [4.228, 7.322, 0.0], [1.513, 8.633, 0.0], [0.0, 2.878, 0.823], [2.492, 7.194, 0.823], [2.492, 4.316, 1.417], [4.984, 8.633, 1.417], [3.249, 5.884, 2.24], [0.757, 4.188, 2.24], [3.471, 2.878, 2.24], [0.757, 1.567, 2.24], [3.249, 8.505, 2.24], [0.979, 7.194, 2.24], [0.0, 5.755, 3.064], [2.492, 1.439, 3.064], [0.0, 2.878, 3.657], [2.492, 7.194, 3.657], [1.726, 2.738, 4.494], [4.229, 4.449, 4.482], [1.518, 5.756, 4.501], [4.233, 7.07, 4.502], [1.739, 0.118, 4.515], [4.003, 1.44, 4.493], [2.492, 4.295, 5.281], [4.983, 8.651, 5.301], [0.004, 5.725, 5.877], [2.491, 1.463, 5.916], [3.298, 3.007, 6.7], [3.244, 5.658, 6.701], [3.471, 8.619, 6.725], [0.979, 4.326, 6.749], [0.777, 1.29, 6.784], [0.72, 7.305, 6.781], [2.477, 7.206, 7.422], [4.992, 2.849, 7.758], [2.517, 4.321, 8.039], [-0.002, 8.612, 8.158], [4.156, 4.207, 8.905], [1.572, 2.969, 8.925], [4.216, 1.464, 8.953], [1.761, 5.947, 8.994], [1.805, 8.538, 9.023], [4.061, 7.119, 9.068], [2.529, 1.625, 9.657], [0.059, 5.547, 9.687], [2.529, 7.222, 10.131], [3.344, 5.884, 11.34], [3.269, 2.794, 11.317], [0.772, 4.478, 11.315], [3.266, 8.576, 11.358], [0.946, 1.424, 11.364], [0.953, 7.177, 11.367], [4.188, 1.457, 12.284], [4.141, 4.322, 12.285], [1.67, 2.879, 12.296], [4.183, 7.223, 12.373], [1.672, 5.765, 12.375], [1.686, 0.027, 12.383], [-0.015, 2.902, 13.207], [2.522, 1.477, 13.257], [2.495, 4.307, 13.242], [0.002, 5.753, 13.27], [0.022, 0.037, 13.276], [2.545, 7.199, 13.313], [2.505, 4.321, 15.241], [-0.003, 2.894, 15.225], [2.538, 7.203, 15.285], [0.016, 5.76, 15.262], [2.515, 1.465, 15.251], [0.024, 8.656, 15.264], [2.514, 4.33, 17.244], [0.023, 2.889, 17.233], [2.514, 7.206, 17.27], [0.023, 5.769, 17.256], [2.514, 1.448, 17.248], [0.023, 8.643, 17.259], [3.346, 2.89, 18.182], [0.853, 1.452, 18.186], [3.345, 5.765, 18.194], [0.854, 4.326, 18.184], [3.345, 8.646, 18.196], [0.852, 7.206, 18.198], [4.177, 1.456, 19.125], [1.682, 8.649, 19.132], [4.177, 4.324, 19.123], [1.685, 2.89, 19.121], [4.174, 7.205, 19.134], [1.682, 5.762, 19.13], [1.686, 5.76, 21.133], [4.18, 4.33, 21.129], [1.686, 8.65, 21.134], [4.172, 7.206, 21.136], [1.682, 2.89, 21.128], [4.18, 1.448, 21.13]]}}], "notes_on_the_results": {"notes": ["at hole barriers under 0.80 eV the Fermi level is inside r²SCAN's own valence band, whose holes may hold the barrier up", "the search could add or remove atoms at the chemical potentials given, as if from a reservoir, and the interface energy includes what that gained; had the two crystals been their only source, with pure elements left over, the same cells would give 2.22 J/m², or less if those elements reacted in turn"]}, "run_times": ["structure search with the learned potential PET-MAD (157 atoms): 1,014 s on 16 vCPUs (AMD EPYC).", "r²SCAN relaxation in our DFT code (157 atoms): 257 s on 16 vCPUs (AMD EPYC).", "r²SCAN single point in our DFT code (157 atoms): 1,281 s on 16 vCPUs (Intel Xeon)."]}